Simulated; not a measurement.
{"formula": "FrCdCl3", "space_group": "Pm-3m", "property": "orbital make-up of the electronic states", "method": {"name": "r²SCAN+rVV10, with Löwdin's projections of the states", "program": "our DFT code", "known_error": "In our tests on 61 crystals, our DFT code and VASP agreed within 0.05 eV on a centre and 1 point on a share nine times in ten, but another choice of orbitals often changes a share by 10 to 60% of itself, and typically moves a centre by 0.1 eV, or by 0.3 for an early metal's d and 0.7 for a metal's p."}, "notes": ["Our DFT code projects the states on free atoms' orbitals, made orthogonal by Löwdin's method, and our own script averages over energy, so counts and shares are approximate.", "A shell's centre is the mean energy of the middle 80% of its filled states, over all its element's atoms, and its marks are the means around their 10% and 90% points. Its count includes its share of the bonds, so a formally empty shell has one too.", "In our tests against measurement (in arXiv:1505.05245 and arXiv:2007.11150), r²SCAN put the d states of Zn and Cd 1.6 to 3.2 eV too high.", "Energies are from the valence-band top, and states are counted down to −17 eV. A shell may have gaps between its marks, so its centre is a mean and needn't be a level. Weight in a distant band can pull a mark far out, and the centre too.", "The shares of the highest filled and the lowest empty state are means over any states that are degenerate with them. Those within 0.3 eV can differ, since a flatter band nearby can outweigh that state.", "The values leave out spin–orbit coupling.", "The remaining notes are on the crystal's structure and ground state.", "Nearly all the compounds of Fr from which the hull is built are copies of like elements' compounds, so a missing competing phase is likelier than usual.", "The gap of a halide in r²SCAN+rVV10 is typically 25 to 35% too narrow, by our tests."], "caution": "Some of these results are doubtful; see the notes after them.", "structure": {"cell": {"a": 5.243}, "sites": [["Fr", "1a", 0, 0, 0], ["Cd", "1b", 0.5, 0.5, 0.5], ["Cl", "3c", 0, 0.5, 0.5]], "relaxed_in": "r²SCAN+rVV10", "starting_structure": "a guess, made by putting other elements into another crystal's structure, with its cell estimated from like compounds, by learned potentials and a fit to DFT's volumes"}, "values": {"filled_shells": {"Cd 4d": {"electrons_per_atom": 10.0, "centre_eV": -6.71, "lower_mark_eV": -7.0, "upper_mark_eV": -6.2}, "Cl 3p": {"electrons_per_atom": 5.7, "centre_eV": -1.19, "lower_mark_eV": -3.4, "upper_mark_eV": -0.4}}, "shares_within_0.3_eV_of_the_valence_band_top_percent": {"Cl 3p": 93, "Cd 4d": 6, "the rest": 1}, "shares_within_0.3_eV_of_the_conduction_band_bottom_percent": {"Cl 3p": 4, "the rest": 96}, "shares_of_the_highest_filled_state_percent": {"Cl 3p": 89, "Cd 4d": 11}, "shares_of_the_lowest_empty_state_percent": {"the rest": 100}}, "ground_state": {"method": "r²SCAN+rVV10", "program": "our DFT code", "energy_above_hull_meV_per_atom": 0, "magnetic_order": "none"}, "notes_on_the_results": {"notes": ["The rest of the states lies in shells that aren't named, such as most elements' outer s, or in no orbital, as between the atoms. At the conduction-band bottom it is so large that the named shells are a poor description. Most metals' empty p shells aren't projected on, so their neighbours' counts and shares take in part of that weight."]}, "run_times": {"this_property": ["Our DFT code, r²SCAN+rVV10 single point with density of states (5 atoms, 5×5×5 k-mesh, 11×11×11 k-mesh for the density of states): 23 s on 4 vCPUs (Intel Xeon)."]}}